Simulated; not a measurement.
{"formula": "Rb3ScS3", "space_group": "C2/m", "property": "Bader charges", "method": {"name": "r²SCAN+rVV10, with Bader's analysis of the density", "program": "our DFT code", "known_error": "In our tests on over 100 crystals, our DFT code's and VASP's mean charges of an element differed by 0.01 e in the median, and by about 0.3 e at most, in perchlorates, where our DFT code's match a calculation with all the electrons."}, "notes": ["A Bader charge is not an oxidation state: in a salt it's usually smaller, and in an alloy it also counts how the atoms share the space.", "Our own script averages the atoms' charges, and gives any maximum of the density on a bond between two like atoms of a non-metal or metalloid to those atoms.", "The remaining notes are on the crystal's structure and ground state.", "The gap in r²SCAN+rVV10 is typically 20 to 30% too narrow, by our tests."], "structure": {"cell": {"a": 8.913, "b": 13.478, "c": 7.936, "beta": 101.42}, "sites": [["Rb", "4g", 0, 0.1787, 0], ["Rb", "4h", 0, 0.2539, 0.5], ["Rb", "4i", 0.3833, 0, 0.1399], ["Sc", "4i", 0.1717, 0, 0.6436], ["S", "4i", 0.0992, 0, 0.3236], ["S", "8j", 0.2006, 0.3549, 0.2268]], "relaxed_in": "r²SCAN+rVV10", "starting_structure": "a calculated one, made by putting other elements into a structure from the Materials Project or the Crystallography Open Database and relaxing it with the learned potential PET-OMat"}, "values": {"mean_charges_e": {"Rb": 0.81, "Sc": 1.78, "S": -1.4}, "mean_basin_volumes_Å3": {"Rb": 30.0, "Sc": 11.7, "S": 42.4}}, "ground_state": {"method": "r²SCAN+rVV10", "program": "our DFT code", "energy_above_hull_meV_per_atom": 0, "magnetic_order": "none"}, "notes_on_the_results": {"notes": ["The basins leave out 2% of the cell, where the density is under 0.001 electrons per bohr³."]}, "run_times": {"this_property": ["Our DFT code, r²SCAN+rVV10 single point with Bader charges (14 atoms, 96 k-points): 19 s on 16 vCPUs (Intel Xeon)."]}}